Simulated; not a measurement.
{"formula": "HC(NH2)2SnI3", "space_group": "Amm2", "property": "band gap", "method": {"name": "HSE06, without phonons or spin–orbit coupling, but for the values that name the coupling", "program": "dft", "known_error": "In our tests on 150 semiconductors to which it gave 1 to 4 eV, HSE06 missed the measured gap by 0.3 eV on average, and was up to about 1 eV too narrow in ionic ones."}, "notes": ["The change that spin–orbit coupling makes to the gap is from HSE06 made self-consistent with it.", "If this is a halide perovskite, its gap with the coupling is far too narrow: in our tests by 0.5 eV with germanium, and in static cubic cells by 1.1 to 2.1 with tin and 1.5 with lead.", "Coordinates of k are in the reciprocal axes of the conventional cell."], "values": {"band_gap_eV": 1.06, "gap_type": "direct", "valence_top_at": "zone-boundary point k = (0.5, 0, 1)", "conduction_bottom_at": "zone-boundary point k = (0.5, 0, 1)", "least_direct_gap_eV": 1.06, "band_gap_with_spin_orbit_eV": 0.75, "least_direct_gap_with_spin_orbit_eV": 0.75}, "structure": {"cell": {"a": 6.483, "b": 8.69, "c": 9.141}, "sites": [["Sn", "2a", 0, 0, 0], ["C", "2b", 0.5, 0, 0.475], ["N", "4c", 0.3226, 0, 0.5421], ["H", "2b", 0.5, 0, 0.3562], ["H", "4c", 0.1925, 0, 0.4817], ["H", "4c", 0.3104, 0, 0.6525], ["I", "2b", 0.5, 0, -0.015], ["I", "4d", 0, 0.2431, 0.2781]], "relaxed_in": "r²SCAN", "starting_structure": "a calculated one from the Materials Project"}, "measured": ["The measured band gap is 1.41 eV, at an unstated temperature, taken here to be of the form with space group Amm2 (quoted by Hoefler et al., Monatshefte für Chemie, 2017).", "A measured gap includes the effects of vibrations and of spin–orbit coupling, which usually narrow it, and an optical one is lower again by the exciton's binding. Where the gap is indirect, a value that isn't said to be direct or indirect may be the lowest direct gap."], "ground_state": {"method": "r²SCAN", "program": "dft", "energy_above_hull_meV_per_atom": 58, "band_gap_eV": 0.82, "band_gap_with_spin_orbit_eV": 0.55, "magnetic_order": "none"}, "run_times": {"this_property": ["HSE06 single point with band energies, 2 runs (12 atoms, bands at 2 k-points): 17 s (3×3×3 k-mesh) and 26 s (54 k-points) on 16 vCPUs (AMD EPYC).", "HSE06+SOC single point with band energies (12 atoms, 3×3×3 k-mesh, bands at 2 k-points): 90 s on 16 vCPUs (AMD EPYC).", "Together these used 35 vCPU-minutes."]}}